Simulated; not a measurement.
{"formula": "Mg4TiN4", "space_group": "P-1", "property": "point defect", "of": {"defect": "Al on Ti's site"}, "method": {"name": "HSE06 supercell at one k-point, with the atoms held where r²SCAN left them after a search in PBEsol, and corrected for its size", "program": "VASP 6.6.1, with our DFT code for the band gap and the permittivities, and pydefect 0.10.1 for the correction", "known_error": "Only two deep acceptors' levels were checked, which were 0.06 and 0.13 eV deeper than measured; it binds localised holes less deeply than our study in r²SCAN, by up to 2 eV in the widest gaps."}, "notes": ["Charges from +1 to −1 were calculated, in a supercell of 72 atoms whose images lie 10.2 Å apart. There, at one mean-value k-point, away from Γ, VASP relaxed eight defect structures with PBEsol, and then, with r²SCAN, the best at each charge that the defect held. A relaxation stops, often at its first step in the second functional, once it is predicted to gain under 4 meV more in the first or 8 meV in the second, and that gain is counted. One that runs out of steps may have up to 50 meV left. The size correction (after Kumagai and Oba) uses a static permittivity of 11.7 to 13.0 by axis.", "Only the nearest neighbours are listed, so longer bonds may be left out.", "The remaining notes are on the crystal's structure and ground state.", "The gap in r²SCAN is typically 20 to 30% too narrow, by our tests."], "caution": "Some of these results are doubtful; see the notes after them.", "values": {"host_band_gap_eV": 2.78, "stable_charges": [0, -1], "further_charges_may_be_stable": true, "transition_levels": [{"charges": "0/-1", "above_valence_band_eV": 0.79, "below_conduction_band_eV": 1.99}]}, "structure": {"cell": {"a": 5.424, "b": 5.443, "c": 8.218, "alpha": 70.68, "beta": 83.59, "gamma": 68.87}, "sites": [["Mg", "2i", 0.2267, 0.3235, 0.2957], ["Mg", "2i", 0.2366, 0.5549, 0.9259], ["Mg", "2i", 0.242, 0.9793, 0.0867], ["Mg", "2i", 0.2548, 0.7401, 0.5028], ["Ti", "2i", 0.2222, 0.1072, 0.7301], ["N", "2i", 0.0063, 0.9148, 0.696], ["N", "2i", 0.01, 0.309, 0.8792], ["N", "2i", 0.3404, 0.3196, 0.5267], ["N", "2i", 0.4929, 0.8088, 0.8915]], "relaxed_in": "r²SCAN", "starting_structure": "a calculated one from the Materials Project"}, "ground_state": {"method": "r²SCAN", "program": "our DFT code", "energy_above_hull_meV_per_atom": 34, "magnetic_order": "none"}, "notes_on_the_results": {"notes": ["VASP then ran HSE06 on two of the defect's structures and on the perfect cell, with the atoms held. Those are the states that were stable in r²SCAN or might become so, and the hybrid hasn't tested any other charge. The valence-band top is the perfect cell's highest level, moved by r²SCAN's step from its k-point to the true top, and the gap of 2.8 eV is HSE06's by our DFT code.", "As the Fermi level rises through the gap, the defect's charge goes from 0 to −1. (0/−1) lies 0.79 eV above the valence-band top and 1.99 eV below the conduction-band bottom. No positive state was found to be stable in the gap (but no starting structure put a second hole into the first one's distortion).", "Counting from the valence-band top, the study from r²SCAN's energies, in the same gap, has (0/−1) at 0.94 eV. That study's energy at a charge of 0 isn't plain r²SCAN's, whose self-interaction tends to spread a carrier. The trapped hole's energy is taken from its orbital, as calculated in the same structure without that carrier.", "At a charge of −1, it has 4 N at 1.86 to 1.97 Å, where Ti had 4 N at 1.89 to 1.96 Å. At a charge of 0, with one unpaired electron and 78% of the atoms' spin on two N, it has 4 N at 1.88 to 1.92 Å, where Ti had 4 N at 1.89 to 1.96 Å.", "With self-interaction taken out, the study in r²SCAN traps a hole 0.94 eV from the valence-band top, at a charge of 0. Methods can differ by half an eV or more on such a carrier, even on one structure.", "HSE06 often makes so wide a gap too narrow, by a few tenths of an eV or, in the widest, by over 2 eV, so levels may lie further from one edge or both than is given, and one just inside the true gap may be missed."]}, "run_times": {"this_property": ["Our DFT code, r²SCAN single point (18 atoms, 60 k-points): 14 s on 4 vCPUs (Intel Xeon 6975P-C).", "Our DFT code, HSE06 single point with band energies (18 atoms, 60 k-points, bands at 1 k-point): 93 s on 16 vCPUs (Intel Xeon).", "Our DFT code, r²SCAN single point with band energies (18 atoms, 120 k-points, bands at 4 k-points): 26 s on 4 vCPUs (Intel Xeon Platinum 8488C).", "Our DFT code, r²SCAN DFPT Γ-point phonons, permittivity and Born charges with their ground state (18 atoms, 75 k-points, further k-points of its own for the field's response): 61 s on 16 vCPUs (AMD EPYC).", "pydefect, finite-size charge corrections, 14 runs: 3 to 4 s each on 4 vCPUs (AMD EPYC), summing to 48 s.", "Its runs, timed or not, include those on the perfect crystal, and the semilocal search for the defect's structures."]}}